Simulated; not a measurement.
{"formula": "CdInAsS", "space_group": "R3m", "property": "vacancy", "of": {"defect": "As vacancy", "charge": 0}, "method": {"name": "r²SCAN+rVV10 supercell, relaxed in a fixed cell", "program": "dft", "known_error": "In 25 pure metals the vacancy's energy was 0.3 eV from the measured one on average and up to 1.1 eV off, and five vacancies other than O's in compounds with a gap were 0.2 to 1.1 eV too low; no alloy or metallic compound was checked, and of magnetic compounds only two oxides, whose O vacancies were 0.3 and 0.9 eV too high."}, "notes": ["It is in a supercell of 64 atoms that repeats every 11.9 Å.", "In the compound the chemical potential of As is at most its element's, and wherever it is lower, the vacancy costs less by as much.", "This functional tends to spread electrons that may really be localised, with a distortion and a deep level, and no starting structure was made to localise a single one.", "Only the neutral defect was calculated, though in a crystal with a gap a charged one may cost less."], "caution": "Some of these results are doubtful; see the notes after them.", "structure": {"cell": {"a": 4.232, "c": 20.628}, "sites": [["Cd", "3a", 0, 0, 0], ["In", "3a", 0, 0, 0.4981], ["As", "3a", 0, 0, 0.8733], ["S", "3a", 0, 0, 0.3753]], "relaxed_in": "r²SCAN+rVV10", "starting_structure": "a calculated one, made by putting other elements into a structure from the Materials Project or the Crystallography Open Database and relaxing it with the learned potential PET-OMat"}, "values": {"formation_energy_with_its_atom_put_in_its_element_eV": 2.45, "the_same_with_no_atom_moved_eV": 2.85, "element_as": "grey As (space group R-3m)", "change_of_net_moment_muB": null}, "ground_state": {"method": "r²SCAN+rVV10", "program": "dft", "energy_above_hull_meV_per_atom": 20, "magnetic_order": "none"}, "notes_on_the_results": {"notes": ["In the unrelaxed cell, electrons or holes crowd the bands, for which our own rough estimate has taken 0.54 eV off. Without such corrections, relaxing gains 0.72 eV.", "Relaxing moves the nearest atoms: 3 In by 0.45 Å inwards; 1 Cd by 0.64 Å outwards. The distances that shorten by 0.4 Å or more, to under 3.6 Å, are 3 In–In from 4.23 to 3.41 Å.", "It has no moment in this cell, where both spins share an odd number of electrons equally, though a lone vacancy would have at least one unpaired. The crystal's gap in r²SCAN+rVV10 is 0.53 eV, and the vacancy leaves 1.0 electrons in the conduction band or near it. Electrons or holes crowd the band of so small a cell, and an estimate of that, 0.29 eV, has been taken off the energy. Even so, the vacancy's energy can lie 0.5 eV from a lone one's.", "A learned potential (PET-OMat) gave DFT its first guess, and found no other low minimum by pushing the atoms around this vacancy. From the undistorted crystal, DFT reached the same energy.", "The remaining notes are on the crystal's structure and ground state.", "At its size, the gap in r²SCAN+rVV10 is typically 20 to 40% too narrow, by our tests, and can be under half the real one."]}, "run_times": {"this_property": ["The learned potential PET-OMat, relaxations of a supercell with a vacancy (63 atoms, 1 defect position): 51 s on 16 vCPUs (AMD EPYC).", "r²SCAN+rVV10 relaxation in a fixed cell, 5 runs (2×2×2 k-mesh): from 24 s to 91 s (both of those: 63 atoms, spin-polarised, 2 steps) on 16 vCPUs, summing to 4.1 min.", "r²SCAN+rVV10 single point, 8 runs (63 atoms, spin-polarised): from 23 s to 95 s (both of those: 2×2×2 k-mesh) on 16 vCPUs, summing to 8.7 min.", "r²SCAN+rVV10 single point, 2 runs (4 atoms): 6 s (128 k-points) and 8 s (512 k-points) on 4 vCPUs (Intel Xeon 6975P-C).", "Together these used 3.6 vCPU-hours.", "Its runs, timed or not, include those on the perfect crystal, but not any shared ones behind its element's energy."]}}